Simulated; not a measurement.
{"fragment": "cyclo[CH(SiCl2)CHCHCHCH]", "formula": "SiC5H5Cl2", "face": "TiSi(210)", "about": "Part of a network of reactions for the thermal atomic layer deposition of TiSi on itself. The slab was cut from the crystal at rev-vdW-DF2's lattice (a = 6.520, b = 3.632, c = 4.994 Å), and is 8.2 Å thick, with its lowest 56% of atoms held and Si outermost. In rev-vdW-DF2 it had the lowest surface energy of 38 endings of 9 low-index faces that aren't polar, each in its smallest cell, at chemical potentials midway between those of the film's equilibria with its two neighbouring solids. In rev-vdW-DF2's tests of this slab with Cl, CO and an adatom, a finer k-mesh than the energies' moved an energy of adsorption by up to 0.005 eV (0.3%), a wider cell (where the site was the same) by 0.006 eV (0.4%), and more held layers by 0.03 eV (1.6%), where the percentages are of those energies' mean size.", "method": "Plane-wave PAW DFT. rev-vdW-DF2 made the structures and vibrations, from starts that learned potentials proposed, and r²SCAN+rVV10, optB88-vdW and RPBE are single points on those structures. optB88-vdW is close kin to rev-vdW-DF2, so their agreement shows little, and RPBE has no dispersion, so it binds large fragments too weakly. A star marks what is adsorbed. Each fragment is alone in its cell on a clean face, where a film that grows is crowded and rough. Energies are electronic, with no zero-point energy unless they say so. The slab is Ti32Si32, with its lowest 36 atoms held, in a cell of 0.97 nm² by 25 Å, with a dipole correction. Its k-mesh is 2×2 shifted for structures and 3×3 shifted for energies, which are extrapolated from a Gaussian smearing of 0.2 eV. Each energy had a search for lower electronic states. rev-vdW-DF2's also tested for a magnet, and the other methods have spin only where it found one. Free molecules and solids were relaxed in rev-vdW-DF2 too, in cells and meshes of their own, and each method has one cutoff for them and the slab. Atoms count as bonded within 1.22 times the sum of their covalent radii plus 0.1 Å, and hollows of different stacking aren't told apart. Wavenumbers are with the slab held still, so by the reduced mass the stretch of a bond to one of its atoms is too low, by up to about half where that atom is much the lighter.", "search": "The learned potential PET-MAD relaxed 112 starts, which were made by docking it at random sites. It then tried 96 changes to the lowest. Another learned potential relaxed 144 more starts. DFT relaxed 5 of the proposed structures.", "known_errors": ["Against 9 binding energies of H, O and small molecules on Ru, Rh and Ir, derived from measurements, the mean absolute error was 0.33 eV (29% of the mean size) in rev-vdW-DF2, 0.49 (43%) in r²SCAN+rVV10, 0.33 (29%) in optB88-vdW and 0.29 (25%) in RPBE. In rev-vdW-DF2, all of them were too strong. RPBE's error is mostly that of NH₃ and two alkanes, which it binds too weakly or not at all. In rev-vdW-DF2, 7 differences between them of over 0.2 eV (0.61 on average) were 25% off, and 100% had the right sign. So rev-vdW-DF2 missed our pass mark (0.2 eV and 25%, with differences under 50% off and 85% right in sign). Trends between faces are barely tested. No measured case had a halogen, a precursor or a large ligand, or was on Mo or a compound.", "A random 75 early fragments were searched again, about three times as hard and from another seed. In rev-vdW-DF2 that found a state over 0.1 eV lower (3% of a mean formation energy) in 6 of them, by at most 0.8 eV. The larger ones among them had had about 50 to 65 starts on PET-MAD, where later ones have 112."], "first_starts_that_became_something_else_on_PET-MAD": {"cyclo[CH(SiCl)CHCHCHCH]* + Cl*": 4, "cyclo[C(SiCl2)CHCHCHCH]* + H*": 2, "cyclo[CCHCH(SiCl2)CHCH]* + H*": 2, "[Cl][Si]1[CH]2[CH][CH][CH][CH]21* + Cl*": 1, "others": 2}, "formation_energy_eV": {"reaction": "2 HCl(g) + SiH4(g) + 5 CH4(g) → cyclo[CH(SiCl2)CHCHCHCH]* + 10.5 H2(g)", "rev-vdW-DF2": 2.24, "r²SCAN+rVV10": 3.05, "optB88-vdW": 2.13, "RPBE": 4.83, "range": "2.70 eV, 88% of their mean size (0.92 eV without RPBE)", "signs": "agree"}, "in_rev-vdW-DF2": {"bonded": "Cl to 1 Ti (×2); Si to 1 Ti", "bonds_to_the_slab_Å": {"Cl1–Ti(s)": [2.59], "Si2–Ti(s)": [2.45], "Cl3–Ti(s)": [2.62]}, "own_bonds_Å": {"Cl1–Si2": 2.3, "Si2–Cl3": 2.28, "Si2–C4": 1.97, "C4–C6": 1.48, "C6–C8": 1.37, "C8–C10": 1.45, "C4–C12": 1.48, "C10–C12": 1.38}, "bader_charge_e": -0.79, "bader_charges_e": {"Cl1": -0.71, "Si2": 1.27, "Cl3": -0.72, "C4": -0.55, "C6": -0.05, "C8": -0.04, "C10": -0.16, "C12": -0.07}, "work_function_eV": {"clean": 4.59, "with_it": 4.39}, "d_band_centre_of_the_bonded_atoms_when_clean_eV": 1.03, "largest_move_of_a_slab_atom_Å": 0.21, "wavenumbers_cm-1": "44 64 72 94 104 127 146 154 165 172 211 228 295 332 400 563 666 699 746 805 812 844 884 894 942 978 1013 1060 1092 1200 1266 1360 1407 1498 2995 3075 3109 3131 3134", "poses_and_their_eV_above_it_on_the_structures_mesh": [["Cl to 1 Ti (×2); Si to 1 Ti", 0.0], ["Cl to 1 Ti (×2); Si to 1 Si and 2 Ti; C to 1 Si and 1 Ti; C to 1 Ti (×2)", 0.19]], "structure_Å": "Cl1 0.00 0.00 2.24; Si2 0.40 2.15 1.53; Cl3 -1.58 2.99 2.28; C4 1.61 2.58 3.03; H5 1.07 2.19 3.91; C6 1.90 4.03 2.99; H7 1.17 4.81 3.19; C8 3.20 4.21 2.62; H9 3.71 5.17 2.48; C10 3.83 2.92 2.44; H11 4.90 2.74 2.32; C12 2.90 1.93 2.71; H13 3.08 0.86 2.78; Ti(s) 0.22 -0.66 -0.25; Ti(s) 0.83 2.47 -0.86; Ti(s) -1.99 3.71 -0.21"}, "run_times": ["a search for a fragment's poses with the learned potential PET-MAD (77 atoms): 592 s on 16 vCPUs (AMD EPYC).", "relaxations with a learned potential, and not DFT (77 atoms): 28 s on one shared H100.", "rev-vdW-DF2 relaxation of a slab, 6 runs (64 to 77 atoms): 52 to 160 s each on 16 vCPUs (AMD EPYC, Intel Xeon).", "rev-vdW-DF2 single point on a slab, with a search for lower electronic states, 3 runs (64 to 77 atoms): 60 to 227 s each on 16 vCPUs (AMD EPYC, Intel Xeon).", "r²SCAN+rVV10 single point on a slab, with a search for lower electronic states, 2 runs (64 to 77 atoms): 211 to 346 s each on 16 vCPUs (Intel Xeon).", "optB88-vdW single point on a slab, with a search for lower electronic states, 2 runs (64 to 77 atoms): 30 to 72 s each on 16 vCPUs (AMD EPYC, Intel Xeon).", "RPBE single point on a slab, with a search for lower electronic states, 2 runs (64 to 77 atoms): 26 to 32 s each on 16 vCPUs (AMD EPYC, Intel Xeon).", "rev-vdW-DF2 force constants of an adsorbate by finite differences in the DFT code, 3 runs (77 atoms): 390 to 1,013 s each on 16 vCPUs (Intel Xeon)."]}